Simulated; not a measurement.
{"formula": "HfTaAu", "space_group": "P4/nmm", "property": "relaxed structure and formation energy", "method": {"name": "r²SCAN", "program": "our DFT code", "known_error": "On alloys and other crystals with few anions or none in our tests, it missed measured formation enthalpies by 0.05 eV per atom and volumes by 1.5% on average. Its competing phases and elements may have used any of our builds. Put on one zero, their energies agreed within 0.13 meV per atom in nine of ten, but about one magnetic run in fifty ended in another state."}, "notes": ["A learned potential took the relaxation's first steps, and DFT finished it. No distortion of lower symmetry was looked for, except any that an order of spins or orbitals brings, so the crystal may be unstable against one.", "The values with spin–orbit coupling rest on a further run, with no atom moved. All the others leave it out. In our tests on six compounds, our DFT code and VASP differed by 0.01 eV per atom on average in the coupling's effect on the formation energy.", "The hull is built from a list of measured and predicted phases of these elements, in the same method. Most of those were relaxed by a learned potential and then loosely by DFT, which in a few left the potential's cell as it was.", "In our tests the cohesive energies of 22 transition metals missed by 0.4 eV per atom on average, and a compound carries its elements' errors in proportion.", "The states at the Fermi level are averaged over about 0.1 eV.", "The formation energy is relative to hcp Hf, bcc Ta and fcc Au.", "Our list of phases has no other structure of this formula, so none was compared."], "values": {"formation_energy_eV_per_atom": -0.356, "energy_above_hull_meV_per_atom": 36, "cohesive_energy_eV_per_atom": 6.27, "band_gap_eV": 0.0, "states_at_fermi_level_per_eV_per_atom": 0.75, "unenhanced_sommerfeld_coefficient_mJ_per_K2_per_mol_of_atoms": 1.76, "density_g_per_cm3": 16.34, "volume_Å3_per_atom": 18.84, "magnetic_order": "none", "formation_energy_with_spin_orbit_eV_per_atom": -0.374, "band_gap_with_spin_orbit_eV": 0.0, "states_at_fermi_level_with_spin_orbit_per_eV_per_atom": 0.75, "dimensions_of_bonding": 3, "is_polar": false, "nearest_neighbours_Å": {"Ta–Ta": 2.83, "Hf–Au": 2.84}, "neighbours": {"Hf": "5 Au (4 at 2.84 and 1 at 3.06 Å), 5 Ta (4 at 3.01 and 1 at 3.17 Å) and 4 Hf at 3.46 Å", "Ta": "8 Ta (4 at 2.83 and 4 at 3.46 Å), 5 Hf (4 at 3.01 and 1 at 3.17 Å) and 1 Au at 3.20 Å", "Au": "5 Hf (4 at 2.84 and 1 at 3.06 Å), 4 Au at 2.93 Å and 1 Ta at 3.20 Å"}, "lowest_mixture_of_other_formulas": [{"formula": "HfAu", "space_group": "P4/nmm", "share_of_atoms": 0.667, "formation_energy_eV_per_atom": -0.584, "structure_is_from": "the Materials Project"}, {"formula": "Ta", "space_group": "P-42_1m", "share_of_atoms": 0.333, "formation_energy_eV_per_atom": -0.01, "lies_below_the_elements_reference": true, "structure_is_from": "the Materials Project"}], "energy_above_that_mixture_meV_per_atom": 36}, "structure": {"origin_choice": 2, "cell": {"a": 3.464, "c": 9.424}, "sites": [["Hf", "2c", 0.25, 0.25, 0.2387], ["Ta", "2c", 0.25, 0.25, 0.5749], ["Au", "2c", 0.25, 0.25, 0.9144]], "relaxed_in": "r²SCAN", "before_relaxation": {"source": "a calculated one from the Alexandria database", "space_group": "P4/nmm", "origin_choice": 2, "cell": {"a": 3.484, "c": 9.456}, "sites": [["Hf", "2c", 0.25, 0.25, 0.2407], ["Ta", "2c", 0.25, 0.25, 0.5747], ["Au", "2c", 0.25, 0.25, 0.9134]]}}, "notes_on_the_results": {"notes": ["No lower state came from starting with parallel or opposed spins."]}, "run_times": {"relaxation_and_ground_state": ["The learned potential PET-MAD, first guess at the structure, which DFT may not use (6 atoms): 9 s on 4 vCPUs (AMD EPYC).", "Our DFT code, r²SCAN single point, 12 runs: from 7 s (6 atoms, 294 k-points, light settings) to 31 s (12 atoms, 150 k-points, spin-polarised, light settings) on 4 vCPUs (AMD EPYC), summing to 3.0 min.", "Our DFT code, r²SCAN single point (12 atoms, 144 k-points, spin-polarised, light settings): 17 s on 16 vCPUs (AMD EPYC).", "Our DFT code, r²SCAN relaxation (6 atoms, 324 k-points, 4 steps): 15 s on 4 vCPUs (AMD EPYC).", "Our DFT code, r²SCAN single point with band energies (6 atoms, 384 k-points, bands at 196 k-points): 18 s on 4 vCPUs (AMD EPYC).", "Our DFT code, r²SCAN single point with density of states (6 atoms, 144 k-points, 1,152-point k-mesh for the density of states): 14 s on 4 vCPUs (AMD EPYC).", "Our DFT code, r²SCAN+SOC single point with density of states (6 atoms, 144 k-points, 1,152-point k-mesh for the density of states): 12 s on 16 vCPUs (AMD EPYC).", "Together these used 24 vCPU-minutes."]}}